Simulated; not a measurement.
{"formula": "Mg4ZnO5", "space_group": "C2/m", "property": "point defect", "of": {"defect": "Zn vacancy"}, "method": {"name": "r²SCAN supercell at one k-point, searched from several starting structures in PBEsol, corrected for its size, and set against HSE06's band edges", "program": "VASP 6.6.1, with our DFT code for the band edges and the permittivity, and pydefect 0.10.1 for the correction", "known_error": "This sort of defect wasn't checked systematically, but donors' levels deeper than 0.1 eV were 0.4 eV from measured ones on average, and anion vacancies' 0.6 eV, and localised holes were up to 0.8 eV too deep; formation energies were 0.5 eV off for Schottky and Frenkel pairs, nearly all in halides, and a like calculation of neutral oxygen vacancies was 0.8 eV off."}, "notes": ["Charges from +2 to −2 were calculated, in a supercell of 100 atoms whose images lie 9.9 Å apart. There, at one mean-value k-point, away from Γ, VASP relaxed 29 defect structures with PBEsol, and then, with r²SCAN, the best at each charge that the defect held. A relaxation stops, often at its first step in the second functional, once it is predicted to gain under 4 meV more in the first or 8 meV in the second, and that gain is counted. One that runs out of steps may have up to 50 meV left. The size correction (after Kumagai and Oba) uses a static permittivity of 11.5 to 12.3 by axis.", "At a charge of 0 or above, the vacancy's holes can bond the anions around it in many ways. So further starting structures brought those anions together, or moved one towards the empty site. The most promising new structures, if any, were also relaxed in r²SCAN, and count where it finds them clearly lower. A still lower one isn't ruled out.", "The remaining notes are on the crystal's structure and ground state.", "The gap in r²SCAN is typically 20 to 30% too narrow, by our tests."], "caution": "Some of these results are doubtful; see the notes after them.", "values": {"host_band_gap_eV": 5.4, "stable_charges": [0, -1, -2], "further_charges_may_be_stable": true, "transition_levels": [{"charges": "0/-1", "above_valence_band_eV": null, "below_conduction_band_eV": null}, {"charges": "-1/-2", "above_valence_band_eV": 1.5, "below_conduction_band_eV": 3.9, "kind": "hole localised at the defect"}], "formation_energy_with_fermi_level_at_valence_band_top_eV": {"+2": 4.19, "0": null, "-1": 4.55, "-2": 6.05}, "formation_energy_with_fermi_level_in_mid_gap_eV": 0.65, "growth_for_these_energies": {"favours_the_defect": "most", "chemical_potentials_from_elements_at_0_K_eV": {"Zn": -2.17}, "in_equilibrium_with": ["the phases into which the crystal would decompose, in its place", "O₂ gas at 1000 K and 1 bar", "solid ZnO from the Materials Project"]}, "opposite_growth": {"chemical_potentials_from_elements_at_0_K_eV": {"Zn": 0.0}, "in_equilibrium_with": ["the phases into which the crystal would decompose, in its place", "elemental Zn"], "adds_to_formation_energy_eV": 2.17}, "unpaired_electrons": {"-1": 1, "-2": 0}, "capture_of_a_carrier": {"charge_before": -1, "captures": "electron", "zero_phonon_line_eV": 3.9, "relaxation_energy_eV": 1.26, "mean_phonon_energy_meV": 65, "huang_rhys_factor": 19.3, "classical_barrier_to_nonradiative_capture_eV": 1.37, "emission_peak_if_radiative_eV": 2.63, "emission_width_at_300_K_eV": 0.73}}, "structure": {"cell": {"a": 9.89, "b": 2.984, "c": 7.304, "beta": 119.53}, "sites": [["Mg", "4i", 0.2017, 0, 0.7996], ["Mg", "4i", 0.4016, 0, 0.602], ["Zn", "2a", 0, 0, 0], ["O", "2c", 0, 0, 0.5], ["O", "4i", 0.2013, 0, 0.303], ["O", "4i", 0.3974, 0, 0.1022]], "relaxed_in": "r²SCAN", "starting_structure": "a calculated one from the Alexandria database"}, "ground_state": {"method": "r²SCAN", "program": "our DFT code", "energy_above_hull_meV_per_atom": 18, "magnetic_order": "none"}, "notes_on_the_results": {"notes": ["Aligned by the mean electrostatic potential, HSE06's valence-band top lies 0.93 eV below r²SCAN's, and its conduction-band bottom 0.14 eV above r²SCAN's, whose gap is 4.33 eV with the supercell's settings. Unless it is said below, a deep level stays put while those edges move, so its depth changes by that edge's shift.", "The level (0/−1) isn't given: a further hole may well be held like the one before it, but this method can't show how deeply. At the level (−1/−2) the hole is localised on a single O (one with 5 Mg neighbours). Its energy is taken from the orbital that it empties, in the distorted cell with that orbital filled, since r²SCAN would spread it out, and moves with the valence-band top from r²SCAN to HSE06.", "At a charge of −2, its 6 nearest O (at first 2.13 Å away) move about 0.1 Å outwards. At a charge of +2, one O atom nearby moves 1.8 Å, into the empty site, and then has 2 O at 1.49 to 1.53 Å. At a charge of −1 the defect has the localised hole. 78% of its orbital is on one O. The O's 5 bonds to Mg, of 2.00 to 2.06 Å, lengthen by between 0.09 and 0.21 Å.", "At a charge of 0 it or the atoms near it can rearrange, but the best such structure that was found misses being stable by 0.74 eV where it comes nearest: its 6 nearest O (at first 2.13 Å away) move by up to 0.2 Å outwards and 0.5 Å inwards, and two O have formed a bond of 1.58 Å.", "These energies put the crystal 18 meV per atom above its competing phases of other formulas, which is within the functional's error, so it is taken as level with them, which narrows the chemical potentials' range or fixes them.", "At a charge of −1 the defect can capture an electron from the conduction-band bottom, which frees 3.90 eV. The atoms then move, by 1.4 amu^½ Å in mass-weighted distance, and give 1.26 eV to phonons, so the emission peaks at 2.63 eV. Of that relaxation, 0.42 eV is the correction for the cell's size, mostly for the ions' polarisation beyond it. The motion and its forces are only those within the cell. By the forces that set off that motion, the phonons' mean energy is 65 meV, and so the Huang–Rhys factor is 19. That makes the band 0.68 eV wide at half its height in the cold, and 0.73 eV at 300 K. The two states' parabolas cross 1.4 eV up, which is the classical barrier to capture without light. Any error in HSE06's gap passes into these energies. Stiff modes rule the phonons' mean energy, so the Huang–Rhys factor is a lower bound. In our tests in GaN, this method's emission peaks were 0.15 to 0.9 eV too low.", "These further numbers aren't settled. By r²SCAN's own states, at +2, +1, 0 and −2, without the trapped one, (+1/−2) lies 0.52 eV above the valence-band top.", "With the Fermi level at the valence-band top, Mg on Zn's site and a distant vacancy of Mg together cost 0.8 eV less, so there this vacancy may turn into such a pair. By this method a hole also traps itself in the perfect crystal, by 0.56 eV, so no more than the rest of its depth binds it to the defect. Whether a charge more positive than 0 is stable isn't known, since that turns on an energy that this method can't give.", "These numbers aren't settled, and are only for information. With the Fermi level at the valence-band top, the formation energy came out at 4.50 eV at a charge of +1 and 4.43 eV or less at 0. A bound isn't a run's energy, but that of the next charge with a weakly bound carrier added.", "O₂ is taken as no richer than at 1000 K and 1 bar, and all else is at 0 K. With the Fermi level less than 2.37 eV below the conduction-band bottom its energy is below zero, so it would form until it had pushed the Fermi level back.", "Only the nearest neighbours are listed, so longer bonds may be left out. HSE06 often makes so wide a gap too narrow, by a few tenths of an eV or, in the widest, by over 2 eV, so levels may lie further from one edge or both than is given, and one just inside the true gap may be missed. The edges' error also passes into the formation energies of charged states, and of those with a shallow or localised carrier."]}, "run_times": {"this_property": ["Our DFT code, r²SCAN single point (10 atoms, 108 k-points): 5 s on 4 vCPUs (Intel Xeon 6975P-C).", "Our DFT code, HSE06 single point with band energies (10 atoms, 81 k-points, bands at 4 k-points): 25 s on 16 vCPUs (AMD EPYC).", "Our DFT code, r²SCAN single point with band energies (10 atoms, 225 k-points, bands at 4 k-points): 6 s on 4 vCPUs (AMD EPYC 9R45).", "Our DFT code, r²SCAN DFPT Γ-point phonons, permittivity and Born charges with their ground state (10 atoms, 108 k-points, further k-points of its own for the field's response): 68 s on 4 vCPUs (Intel Xeon Platinum 8488C).", "pydefect, finite-size charge corrections, 26 runs: 2 to 4 s each on 4 vCPUs (AMD EPYC), summing to 74 s.", "Its runs, timed or not, include those on the perfect crystal, and any on an element, but not those behind its hull of competing phases."]}}